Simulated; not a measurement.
{"material": "amorphous Ti₃₉Al₃₂Zr₂₉ oxide", "family": "amorphous high-κ oxides", "design": {"base": "Ti", "second": "Zr", "second_percent": 29, "third": "Al", "third_percent": 32, "fourth": null, "fourth_percent": 0, "nitrogen": 0}, "nominal_atomic_percent": {"Al": 11.27, "O": 64.79, "Ti": 13.73, "Zr": 10.21}, "method": "One cell of this glass, which learned potentials quenched from the melt and DFT then relaxed. One cell's values scatter about the glass's. Springs kept the hot anions from pairing. So fast a quench leaves more disorder than a real glass has, and the composition may really crystallise or unmix. VASP then calculated the cells in r²SCAN+rVV10 at one k-point, without spin. A cell counts as relaxed if no force is over 0.15 eV/Å. A learned potential proposes how the ions follow a strain or a field, and directions in which it slides are pinned. That can leave one cell's modulus a fifth too high. The moduli are Voigt's averages, an upper bound. Neighbours are counted within 1.32 times the cation's usual distance to its three nearest anions, and their means are over the cations. The mean bond length averages each kind of bond's median. The formation energy is from the elements' crystals and molecules, whose runs had their own cutoff and k-meshes, with no correction. The electrons' responses are plain r²SCAN's. The spectrum is of independent electrons on a finer mesh, with the empty bands raised by HSE06's shift. Tauc's line is fitted where α is 30,000 to 200,000 per cm, and no gap is given where it ends well below the cells' lowest transitions. The index is at 633 nm, from ε∞ in a finite field, with that spectrum's dispersion.", "check_against_measurements": {"summary": "Against measurements on dense films and bulk glasses of oxides and oxynitrides, this method's mean error, and its root-mean-square error in a change, were: density 1% low and 5% (45 cases); Young's modulus 18% low and 21% (29 cases); index 1% high and 3% (34 cases); dielectric constant κ 3% low and 37% (76 cases); Tauc gap 13% low and 23% (31 cases, and 1 with no value). Over amorphous materials of all sorts, they were 1% high and 2% for 50 bond lengths, and 1% high and 13% for 53 coordination numbers. No formation energy or thermal conductivity was compared.", "properties": {"density": {"bar": "met", "least_change_taken_as_resolved": "12%"}, "Young's modulus": {"bar": "missed, with an error in a change of 21% (23% among films), against a bar of 11% and 64% for predicting no change", "least_change_taken_as_resolved": "26%"}, "refractive index": {"bar": "missed, with an error in a change of 4.1% among films, against a bar of 3.5% and 19% for predicting no change", "least_change_taken_as_resolved": "7%"}, "dielectric constant κ": {"bar": "missed, with an error in a change of 37% (45% among films), against a bar of 15% and 90% for predicting no change", "least_change_taken_as_resolved": "57%"}, "Tauc gap": {"bar": "missed, with an error in a change of 23%, against a bar of 9% and 39% for predicting no change", "least_change_taken_as_resolved": "26%"}, "mean bond length": {"bar": "missed, with an error in a change of 2.7% among films, against a bar of 2% and 22% for predicting no change", "least_change_taken_as_resolved": "4%"}, "mean coordination number": {"bar": "missed, with an error in a change of 13% (15% among films), against a bar of 10% and 69% for predicting no change", "least_change_taken_as_resolved": "17%"}}}, "atoms_in_the_cell": {"Al": 12, "O": 66, "Ti": 14, "Zr": 10}, "density_g_per_cm3": 4.271, "youngs_modulus_gpa": 151.421, "mean_coordination": 5.722, "mean_bond_length_angstrom": 1.985, "formation_energy_ev_per_atom": -3.379, "bulk_modulus_gpa": 112.053, "shear_modulus_gpa": 59.391, "failures": [], "structure_from_the_learned_potential": {"cubic_cell_side_angstrom": 10.487, "positions_angstrom": {"Al": [[9.98, 4.473, 3.117], [5.843, 5.299, 6.995], [7.272, 4.851, 1.15], [10.255, 8.625, 2.385], [2.25, 10.385, 2.044], [10.475, 0.873, 0.735], [9.066, 8.304, 7.742], [5.611, 7.755, 5.889], [3.889, 9.704, 6.646], [2.244, 3.236, 1.775], [9.999, 3.554, 0.28], [8.416, 5.352, 8.887]], "O": [[3.209, 8.704, 8.077], [0.348, 8.824, 7.808], [6.891, 4.756, 2.974], [3.071, 5.414, 4.517], [2.097, 0.456, 8.708], [9.53, 4.125, 6.653], [7.652, 0.328, 4.298], [4.964, 7.84, 10.184], [4.387, 0.648, 7.798], [2.159, 10.312, 6.19], [7.828, 9.795, 0.995], [7.805, 6.097, 10.352], [7.92, 8.556, 9.097], [4.046, 3.691, 2.171], [4.955, 9.085, 2.294], [6.766, 8.45, 4.622], [8.781, 8.527, 3.337], [6.624, 1.283, 2.373], [6.302, 1.962, 7.236], [6.563, 6.157, 5.58], [2.477, 1.562, 2.657], [9.877, 7.69, 0.867], [1.051, 7.5, 2.767], [3.5, 2.854, 4.635], [2.651, 4.548, 0.465], [3.983, 8.284, 5.39], [5.978, 2.8, 4.603], [1.095, 4.582, 2.348], [6.989, 7.511, 1.876], [9.34, 2.868, 3.633], [4.33, 0.65, 5.322], [2.584, 9.699, 3.623], [4.052, 5.163, 9.098], [2.827, 10.078, 0.409], [9.324, 6.492, 7.924], [1.357, 2.084, 5.422], [1.395, 7.396, 5.381], [8.924, 3.727, 9.356], [0.168, 10.052, 10.051], [7.966, 1.155, 8.996], [2.939, 2.858, 7.198], [7.114, 4.591, 7.911], [10.292, 10.075, 4.934], [5.055, 6.582, 3.443], [3.836, 2.429, 10.104], [9.427, 7.86, 5.941], [0.443, 5.058, 10.076], [9.062, 4.509, 1.541], [5.53, 5.578, 0.932], [0.663, 4.346, 4.831], [0.92, 2.422, 0.815], [4.734, 4.228, 6.2], [8.202, 9.763, 6.933], [0.95, 2.78, 8.752], [10.072, 1.603, 7.051], [8.209, 2.275, 5.661], [1.655, 5.239, 7.063], [3.197, 6.94, 1.793], [5.655, 9.206, 6.898], [0.446, 10.239, 2.05], [5.091, 6.815, 7.441], [2.069, 7.338, 9.836], [9.071, 1.897, 0.793], [5.637, 0.281, 10.0], [6.46, 3.376, 0.378], [9.277, 5.782, 4.153]], "Ti": [[4.564, 4.209, 0.287], [7.5, 2.163, 3.928], [1.539, 9.202, 9.323], [8.144, 7.972, 0.309], [3.802, 0.738, 9.649], [8.571, 9.463, 5.159], [0.826, 9.003, 5.987], [1.391, 1.606, 7.457], [4.719, 2.277, 6.307], [3.945, 7.2, 8.905], [2.374, 4.062, 5.61], [2.706, 0.992, 4.499], [4.974, 7.391, 1.547], [10.028, 2.761, 5.445]], "Zr": [[6.805, 9.657, 2.736], [1.337, 6.288, 1.044], [2.952, 7.452, 3.877], [7.168, 1.46, 0.428], [8.214, 2.7, 7.708], [2.048, 4.379, 8.911], [4.884, 4.464, 3.833], [6.493, 10.486, 8.122], [10.33, 5.944, 6.076], [7.462, 6.641, 3.78]]}}, "structure_relaxed_by_dft": {"cubic_cell_side_angstrom": 10.482, "positions_angstrom": {"Al": [[9.991, 4.484, 3.132], [5.818, 5.293, 7.003], [7.277, 4.844, 1.159], [10.246, 8.626, 2.37], [2.262, 10.369, 2.047], [0.015, 0.881, 0.715], [9.059, 8.314, 7.737], [5.599, 7.748, 5.878], [3.893, 9.697, 6.643], [2.251, 3.236, 1.78], [9.997, 3.558, 0.287], [8.406, 5.353, 8.886]], "O": [[3.205, 8.708, 8.079], [0.349, 8.832, 7.788], [6.898, 4.727, 2.987], [3.08, 5.407, 4.515], [2.096, 0.455, 8.699], [9.548, 4.128, 6.692], [7.664, 0.358, 4.321], [4.959, 7.822, 10.176], [4.396, 0.629, 7.8], [2.164, 10.311, 6.195], [7.824, 9.793, 0.989], [7.793, 6.093, 10.354], [7.887, 8.565, 9.077], [4.053, 3.662, 2.154], [4.96, 9.1, 2.295], [6.767, 8.453, 4.627], [8.778, 8.544, 3.333], [6.637, 1.285, 2.377], [6.313, 1.95, 7.232], [6.542, 6.147, 5.584], [2.485, 1.559, 2.649], [9.853, 7.69, 0.856], [1.039, 7.494, 2.756], [3.48, 2.852, 4.629], [2.678, 4.573, 0.475], [3.969, 8.287, 5.387], [5.936, 2.775, 4.594], [1.108, 4.568, 2.353], [6.987, 7.514, 1.886], [9.36, 2.869, 3.626], [4.317, 0.643, 5.329], [2.57, 9.689, 3.634], [4.08, 5.162, 9.101], [2.829, 10.094, 0.405], [9.326, 6.503, 7.943], [1.332, 2.065, 5.407], [1.384, 7.37, 5.387], [8.896, 3.729, 9.378], [0.154, 10.052, 10.026], [7.979, 1.142, 9.0], [2.928, 2.796, 7.186], [7.109, 4.601, 7.906], [10.306, 10.055, 4.912], [5.061, 6.583, 3.438], [3.765, 2.491, 9.987], [9.407, 7.858, 5.943], [0.476, 5.015, 10.058], [9.076, 4.528, 1.552], [5.532, 5.576, 0.954], [0.675, 4.355, 4.845], [0.958, 2.431, 0.771], [4.708, 4.21, 6.215], [8.21, 9.777, 6.931], [0.878, 2.74, 8.689], [10.013, 1.571, 6.987], [8.168, 2.389, 5.646], [1.687, 5.192, 7.1], [3.199, 6.942, 1.795], [5.661, 9.191, 6.895], [0.456, 10.236, 2.033], [5.051, 6.81, 7.423], [2.06, 7.361, 9.841], [9.094, 1.904, 0.81], [5.623, 0.332, 10.009], [6.459, 3.375, 0.386], [9.269, 5.777, 4.176]], "Ti": [[4.587, 4.218, 0.278], [7.494, 2.193, 3.925], [1.54, 9.203, 9.31], [8.122, 7.972, 0.303], [3.794, 0.758, 9.628], [8.572, 9.46, 5.154], [0.84, 9.003, 5.973], [1.358, 1.565, 7.421], [4.731, 2.259, 6.314], [3.921, 7.187, 8.902], [2.387, 4.078, 5.63], [2.695, 1.01, 4.495], [4.974, 7.403, 1.554], [10.01, 2.786, 5.445]], "Zr": [[6.815, 9.662, 2.754], [1.341, 6.276, 1.032], [2.939, 7.434, 3.882], [7.187, 1.456, 0.433], [8.226, 2.693, 7.714], [2.088, 4.259, 8.934], [4.878, 4.437, 3.821], [6.507, 10.452, 8.134], [10.334, 5.945, 6.099], [7.456, 6.635, 3.79]]}}, "run_times": ["melt and quench on the learned potential PET-MAD-S 1.6 (with VASP's single points, to correct its pressure), 6 runs (97 to 102 atoms): 5,537 to 5,859 s each on 4 vCPUs (Intel Xeon).", "r²SCAN+rVV10 relaxation in VASP, 6 runs (97 to 102 atoms): 265 to 3,418 s each on 16 vCPUs (AMD EPYC, Intel Xeon).", "r²SCAN response to a field in VASP, 4 runs (97 to 102 atoms): 903 to 1,820 s each on 16 vCPUs (AMD EPYC).", "r²SCAN+rVV10 force constants in VASP, 4 runs (97 to 102 atoms): 483 to 745 s each on 16 vCPUs (AMD EPYC).", "r²SCAN+rVV10 elastic constants in VASP, 6 runs (97 to 102 atoms): 744 to 1,177 s each on 16 vCPUs (AMD EPYC, Intel Xeon).", "HSE06 levels in VASP, 4 runs (97 to 102 atoms): 93 to 261 s each on 16 vCPUs (AMD EPYC).", "r²SCAN optical spectrum in VASP, 4 runs (97 to 102 atoms): 427 to 773 s each on 16 vCPUs (AMD EPYC, Intel Xeon)."]}